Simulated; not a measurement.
{"formula": "RbLi2YBr6", "space_group": "R3", "property": "electric field gradients and quadrupole couplings", "method": {"name": "r²SCAN+rVV10", "program": "dft", "known_error": "In our tests on 74 crystals, 83 quadrupole couplings of various elements lay typically 10% from the measured ones, and within 25% four times in five, though small ones can be far off."}, "notes": ["The gradients are for atoms at rest. Vzz is the tensor's principal value of largest size. A coupling is the size of eQVzz/h, for the isotope's tabulated quadrupole moment Q (Stone, IAEA, INDC(NDS)-0833, 2021). A site's number counts its element's sites in the structure's order.", "The remaining notes are on the crystal's structure and ground state.", "The gap of a halide in r²SCAN+rVV10 is typically 25 to 35% too narrow, by our tests."], "caution": "Some of these results are doubtful; see the notes after them.", "structure": {"cell": {"a": 7.213, "c": 19.525}, "sites": [["Rb", "3a", 0, 0, 0], ["Li", "3a", 0, 0, 0.2155], ["Li", "3a", 0, 0, 0.7266], ["Y", "3a", 0, 0, 0.5336], ["Br", "9b", 0.0054, 0.3478, 0.4665], ["Br", "9b", 0.1064, 0.7686, 0.2951]], "relaxed_in": "r²SCAN+rVV10", "starting_structure": "a calculated one from the Alexandria database"}, "values": {"sites": {"Rb": {"Vzz_1e21_V_per_m2": 3.12, "asymmetry": 0.0, "isotope": "87Rb", "quadrupole_coupling_size_MHz": 10.1, "highest_NQR_line_MHz": 5.03}, "Li1": {"Vzz_1e21_V_per_m2": 0.0}, "Li2": {"Vzz_1e21_V_per_m2": 0.0}, "Y": {"Vzz_1e21_V_per_m2": 0.34, "asymmetry": 0.0}, "Br1": {"Vzz_1e21_V_per_m2": 8.97, "asymmetry": 0.87, "Vzz_axis": "towards a neighbouring Y", "isotope": "79Br", "quadrupole_coupling_size_MHz": 66.9, "highest_NQR_line_MHz": 37.5}, "Br2": {"Vzz_1e21_V_per_m2": -7.83, "asymmetry": 0.53, "Vzz_axis": "at right angles to c", "isotope": "79Br", "quadrupole_coupling_size_MHz": 58.5, "highest_NQR_line_MHz": 30.6}}}, "ground_state": {"method": "r²SCAN+rVV10", "program": "dft", "energy_above_hull_meV_per_atom": 44, "magnetic_order": "none"}, "notes_on_the_results": {"notes": ["By Löwdin's projections, Br1's p orbital along the axis of Vzz holds 1.80 electrons, and the two across it 1.89 each on average; Br2's p orbital along the axis of Vzz holds 1.91 electrons, and the two across it 1.84 each on average. These counts move charge from anions to cations, so they compare only between sites with like neighbours, and to about 0.03 electron. In our tests an imbalance of under 0.2 electron followed the gradient poorly.", "At Li1 and Li2, Vzz is under 0.005 in size, and is counted as zero.", "Where the asymmetry is near 1, Vzz's sign and axis say little."]}, "run_times": {"this_property": ["r²SCAN+rVV10 single point with electric field gradients (10 atoms, 5×5×5 k-mesh): 28 s on 4 vCPUs (Intel Xeon).", "r²SCAN+rVV10 single point (10 atoms, 5×5×5 k-mesh): 34 s on 4 vCPUs (Intel Xeon).", "Together these used 4.1 vCPU-minutes."]}}